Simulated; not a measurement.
{"material": "amorphous Si₄₇Te₂₇Se₂₆", "nominal_atomic_percent": {"Se": 26.0, "Si": 47.0, "Te": 27.0}, "how_its_cells_were_made": "A learned potential (a NEP) cooled 6 melts of about 100 atoms (starting temperature 1200 K) at 0.7 K/ps, under 0.3 GPa, and another, PET-MAD, annealed them. VASP, in r²SCAN+rVV10 without spin, then relaxed each glass's atoms and volume at 0 K. The melts were cooled under a load, which was chosen to bring six trial glasses near their measured densities. So fast a quench leaves more disorder than a real glass has, and the composition may really crystallise or unmix.", "cell": "Number 3 of 6. One cell's values scatter about the glass's.", "atoms_in_the_cell": {"Se": 26, "Si": 47, "Te": 27}, "structure": {"method": "A learned potential's quench, last relaxed in r²SCAN+rVV10 by our DFT code.", "cubic_cell_side_angstrom": 14.596, "positions_angstrom": {"Se": [[7.88, 8.01, 9.65], [9.71, 11.95, 10.24], [2.66, 1.46, 4.43], [10.05, 9.3, 3.84], [4.37, 13.53, 2.21], [13.21, 1.11, 13.66], [5.21, 5.51, 8.49], [7.62, 0.13, 10.32], [4.09, 10.34, 11.92], [6.1, 2.91, 5.38], [1.04, 13.9, 7.11], [8.66, 11.94, 1.63], [11.5, 9.08, 12.22], [1.55, 11.8, 10.1], [13.34, 13.01, 4.43], [6.09, 11.2, 8.73], [1.16, 8.46, 12.69], [9.94, 14.38, 13.35], [2.1, 12.12, 4.41], [13.59, 2.1, 3.07], [2.12, 1.88, 11.94], [6.3, 13.64, 13.89], [1.21, 6.45, 9.3], [9.78, 6.09, 13.7], [4.41, 13.84, 10.76], [4.97, 13.98, 6.07]], "Si": [[9.34, 8.27, 1.93], [6.07, 0.29, 11.99], [0.42, 6.57, 11.51], [0.62, 0.83, 10.6], [2.62, 7.86, 2.31], [0.73, 7.09, 3.54], [3.6, 11.43, 2.8], [5.95, 6.52, 3.78], [10.82, 4.6, 2.37], [12.11, 12.28, 7.83], [8.9, 9.99, 0.4], [5.88, 8.92, 8.95], [0.96, 1.2, 13.82], [9.35, 1.02, 11.51], [5.41, 7.38, 7.2], [5.53, 11.8, 10.89], [11.5, 13.28, 9.85], [1.26, 1.19, 8.38], [10.0, 3.79, 13.88], [10.55, 11.28, 2.72], [4.29, 8.17, 3.92], [13.05, 10.13, 10.84], [4.24, 8.47, 10.58], [1.4, 4.84, 0.23], [4.35, 1.59, 5.97], [7.11, 11.86, 12.67], [3.5, 13.92, 4.3], [10.7, 10.69, 13.7], [3.39, 7.71, 6.01], [11.2, 1.01, 10.07], [14.44, 5.63, 1.82], [6.7, 6.11, 10.16], [13.4, 13.79, 6.58], [10.81, 6.64, 1.12], [9.43, 12.3, 12.5], [13.25, 2.15, 10.63], [12.41, 3.35, 13.99], [13.57, 4.09, 12.11], [12.38, 1.36, 6.68], [1.26, 4.67, 12.48], [0.77, 9.73, 10.83], [2.17, 8.48, 9.41], [0.7, 13.27, 11.54], [11.06, 12.89, 4.38], [8.49, 3.06, 12.21], [12.92, 3.85, 1.71], [11.81, 2.1, 4.5]], "Te": [[5.03, 4.17, 3.34], [1.51, 13.32, 13.92], [9.98, 12.08, 6.53], [3.44, 2.4, 8.2], [2.05, 2.47, 1.06], [10.18, 1.63, 7.85], [12.84, 9.93, 8.32], [9.99, 0.48, 3.74], [12.39, 11.19, 0.96], [7.32, 6.73, 1.69], [1.86, 5.77, 5.46], [13.14, 7.24, 0.38], [8.64, 4.48, 10.14], [13.92, 2.94, 8.05], [10.79, 4.4, 4.88], [6.09, 2.65, 12.96], [5.61, 10.28, 3.77], [3.6, 6.07, 0.77], [12.58, 6.03, 10.86], [2.38, 9.68, 7.22], [9.0, 3.11, 1.45], [2.44, 10.05, 1.05], [7.44, 7.01, 5.73], [5.04, 6.51, 12.02], [6.77, 9.62, 13.78], [14.12, 9.06, 4.23], [12.89, 12.51, 11.86]]}}, "density": {"method": "The volume that VASP's r²SCAN+rVV10 gave after the learned potential's quench.", "known_error": "It was about 4% under the measured density in 32 chalcogenide glasses and films.", "g_per_cm3": 3.64}, "thermal_conductivity": {"method": "Calculated by the harmonic theory of Allen and Feldman, in r²SCAN+rVV10 without spin, by our plane-wave PAW DFT code. That relaxed the cell's atoms again at its volume, to 0.003 eV/Å, and found its force constants by perturbation theory, at 300 eV and Γ. They were interpolated to 4×4×4 wavevectors, with the long-ranged forces of the Born charges. A mode's diffusivity sums its couplings to the others by the heat flux, and we gave that sum's delta function a Gaussian's standard deviation of 0.52 meV, which is four spacings of the lower half of the modes. The modes have Bose–Einstein statistics, and the structure is frozen at every temperature. Anharmonicity, the long free paths of sound waves, any electrons' heat and a film's interfaces are left out.", "known_error": "It usually reads low, and it failed its check on changes. For about 35 chalcogenide glasses and films at room temperature, it gave a median of about 0.75 of the measured value, and 0.6 to 1.15 for eight in ten. Most bulk selenides read about 0.7, as did Ge₂Sb₂Te₅, the best-measured film, while one laboratory's films and two Te-rich glasses mostly read high. It followed the changes among bulk Ge–Ga–Se glasses, but among like tellurides it did worse than assuming none. Other temperatures are unchecked, and many such glasses soften or crystallise below 600 K.", "at_300_k_w_per_m_k": 0.148, "along_x_y_and_z_at_300_k_w_per_m_k": [0.113, 0.169, 0.16], "by_temperature_w_per_m_k": {"100 K": 0.119, "150 K": 0.132, "200 K": 0.14, "250 K": 0.145, "300 K": 0.148, "400 K": 0.151, "500 K": 0.153, "600 K": 0.154}}, "dielectric_response": {"method": "Perturbation theory in r²SCAN+rVV10 by our DFT code, on one shifted k-point, with the ions' part from the harmonic modes at Γ. One soft mode can dominate that part in a cell.", "known_error": "These weren't checked against measurements, and defect levels in a quenched cell's gap can inflate them. In 99 chalcogenide cells the electronic constant was a median 6% above that of a method in VASP, and the static one 9%. In this cell, the program warned that the k-points may be too few for this response.", "electronic_dielectric_constant": 7.31, "static_dielectric_constant": 9.51, "mean_born_charges_e": {"Se": -1.41, "Si": 1.3, "Te": -0.91}}, "run_times": ["r²SCAN+rVV10 relaxation, perturbation theory with a field and Allen–Feldman sums in our DFT code (100 atoms): 695 s on 16 vCPUs (AMD EPYC)."]}